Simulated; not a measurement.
{"title": "A matched pair for the selective deposition of Ru: RuCp₂, with no inhibitor, on Ru(0001) and on chlorinated HfO₂", "precursor": "RuCp₂ [bis(cyclopentadienyl)ruthenium]", "co-reactant": "H₂ [hydrogen]", "series": ["Selective deposition: each precursor, with no inhibitor, on two surfaces. The first is bare Ru(0001), and the second is chlorinated monoclinic HfO₂(-111), with 2.3 terminal Cl and 6.9 bridging Cl per nm²", "Selective deposition: RuCp₂ [bis(cyclopentadienyl)ruthenium], with no inhibitor, on two surfaces. The first is bare Ru(0001), and the second is each member in turn"], "method": "Plane-wave PAW DFT, on periodic slabs. Learned potentials quenched any glass and proposed the poses and paths, and r²SCAN+rVV10 refined the lowest, so it gives the structures, bond lengths and charges. The other functionals' energies are single points on those structures, with hybrids only where the slab has a gap. A lower pose or path may exist, and only a few sorts of first reaction were searched.", "known_errors": "Such calculations failed our test of whether they predict a measured selectivity. A kinetic rule, which we fixed beforehand, turned their energies into a call of growth on one surface, on the other, or with no selectivity. It was right for 22 of 50 published cases (44%), where always saying “no selectivity” is right for 25. Of the 25 selective cases it got 6 and had 3 backwards, and it called 9 of the other 25 selective. Where all the functionals agreed it was right for 19 of 38. On 24 further cases it got 11, as does that same guess. This tests the slabs, the energies and that rule together, and says nothing of any one energy's accuracy. The simpler comparisons of rates that are given here weren't tested themselves, and neither they nor the methods' agreement should be read as a forecast of whether or where a film grows. Each surface is one small, ideal patch, which is taken to stay as it is. A rate is that of the most reactive site that was found, however scarce, so a face with few such sites can seem as reactive as one with many. Steps, grain boundaries, dirt, later reactions, the precursor's decomposition in the gas and the growth of nuclei are left out, so a ratio of first steps' rates isn't a film's selectivity. This method's transition states missed our check against measurements: r²SCAN+rVV10 put 18 of 19, mostly of small molecules on silicon and metals, lower against the gas than experiments do, and was off by 0.38 eV on average (76% of their mean size, or 3.7 decades in a rate at 250 °C), and rev-vdW-DF2 by 0.30 eV (59%). A second check judged r²SCAN+rVV10's mean errors by pass marks that we fixed beforehand. Its measurements are mostly of small molecules, and its desorptions mostly of weakly bound ones, near 200 K. The 55 free-energy barriers to desorption from metals were 22% off, mostly too high, which passes, but is no better than guessing one value for all (rev-vdW-DF2 was 30% off, mostly too low, and misses). Without Au and Ag r²SCAN+rVV10's error is 32%, which would miss. The 31 on bare oxides and graphite were 18% off, which passes (rev-vdW-DF2 was 29% off, and misses). The 20 prefactors of desorption were 1.5 decades off, mostly too high, which only just passes, but is no better than guessing one value for all. The 16 free-energy barriers to a first reaction on metals were 26% off, mostly too low, which misses (rev-vdW-DF2 was 26% off, mostly too low, and misses). The 14 free-energy barriers to a layer's decomposition on metals were 51% off, mostly too high, which misses, and is no better than guessing one value for all (rev-vdW-DF2 was 50% off, and misses). The worst was four times too high, in a perfect layer that left its fragments no free site, and 3 more layers gave no value. The 10 chances that a precursor reacts at a collision were 4.2 decades off, too high in 8, which misses, and is no better than guessing one value for all (rev-vdW-DF2 was 4.0 decades off, too high in 8, and misses). About half of those references are our estimates from the dose that saturates a face, whereas the calculation is for its best site. The 12 chances that H₂ or CH₄ reacts at a collision with a metal were 1.6 decades off, too high in 12, which passes (rev-vdW-DF2 was 1.0 decades off, too high in 10, and passes). The 43 full layers' densities were 27% off, which misses. On metals the outcome was right for 42 of 43 molecules that react on heating, and 18 of 27 that leave whole, which misses. Another 5 of its slowest cases hadn't ended. No rate was checked for a precursor of Mo, Ru or Hf, on a native oxide, or for any precursor on a layer.", "definitions": "Energies are electronic ones, in eV, with no zero-point term. A binding energy, a top and a reaction energy count from the surface and the molecule apart, and are negative where they lie lower. A reaction's top is its highest saddle, or what stands in for one, and its products may lie higher still. Its barrier is that top above the whole molecule's bound state, as it's given. No barrier was searched between that state and the gas or a path's start, so the desorption barrier is taken as the binding's size. A reaction's values are those of the site where its path was followed, and its product may lie lower at another. A table of the fastest reaction's rates takes each method's own fastest at each temperature. A star marks what is bound to the surface, and ·H a molecule or ligand that has taken up a hydrogen.", "rates": {"about": "Rates are by transition-state theory, from each named method's energies on r²SCAN+rVV10's structures, with a value for each temperature. The spread is the range of the methods' logarithms. rev-vdW-DF2 and optB88-vdW are close kin, so their agreement shows little. Gases are ideal, with their translation, rigid rotation, symmetry number and spin. Calculated vibrations are r²SCAN+rVV10's harmonic ones, of the whole molecule and of the surface's light atoms that it engages. A small imaginary one counts as real, and any under 50 cm⁻¹ is raised to that. Every site is taken to cover 0.2 nm², to match the calculated one, to ignore its neighbours and to trap each molecule that strikes it while it's empty. Desorption follows from that by detailed balance. “At once” marks a constant over kT/h, about 10¹³ s⁻¹, where this theory fails and no spread is given. A reaction's rate is how fast an unreacted site is converted for good, if that were its only reaction. A product can fall back until its by-product leaves, or until a further step uses it up, which is assumed to take a second. Only the time that a site spends unreacted is counted, so a rate can exceed that step's. An H atom that splits off an arriving molecule on a metal is assumed not to return. The rate includes the wait for a molecule, so it can't exceed the collisions, and methods that all reach that limit may still differ on the barrier. Tunnelling, other conformers and a weakly bound molecule's free gliding are left out, so the spread isn't the whole error. These are single steps on an ideal face, and not rates of growth.", "celsius": [150, 250, 350], "pressures_Pa": {"precursor": 10, "co-reactant": 100}}, "surfaces": {"Ru(0001)": {"is": "bare Ru(0001)", "work_function_eV": {"r²SCAN+rVV10": 5.15}}, "chlorinated HfO₂": {"is": "chlorinated monoclinic HfO₂(-111), with 2.3 terminal Cl and 6.9 bridging Cl per nm²", "note": "Its Cl are crowded, as close as about 3 Å, so taking one off also releases strain.", "slab's_band_edges_from_the_vacuum_eV": {"r²SCAN+rVV10": {"highest_filled": -7.85, "lowest_empty": -4.2}, "HSE06-D3(BJ)": {"highest_filled": -8.45, "lowest_empty": -3.81}}}}, "precursor_on_the_clean_surfaces": {"Ru(0001)": {"cell": "1.01 nm², 64 atoms before the gas, 3×3 k-points and 510 eV", "doubts": ["Some of these results are doubtful; see the notes after them."], "whole_molecule": {"held_by": "3 bonds between its Ru and the face's Ru and 6 bonds between its C and the face's Ru", "shortest_distances_Å": {"its Ru to the face's Ru": 2.47, "its C to the face's Ru": 2.13}, "its_most_stretched_bond": "Ru–C, by 111%", "bader_charge_of_the_bound_molecule_e": -0.47, "binding_energy_eV": {"r²SCAN+rVV10": -2.71, "rev-vdW-DF2": -2.33, "optB88-vdW": -2.21, "spread": "0.50 eV (18%)"}, "vibrations": "calculated"}, "fastest_reaction_by_r²SCAN+rVV10_at_250_C": {"equation": "RuCp₂ → C₁₀H₉Ru* + H*, by C–H scission", "doubts": ["Some of these results are doubtful; see the notes after them."], "sort": "scission of one of its C–H bonds", "lengths_at_its_top_Å": {"C–H, parting": 1.55}, "bader_charge_of_the_gas's_atoms_at_its_end_e": -0.76, "vibrations": "calculated", "log10_prefactor_per_second_at_250_C": 12.5, "notes_on_the_results": {"doubts": ["By r²SCAN+rVV10 at 250 °C its H could return within a second, so its rate holds only if that H is carried off."]}}, "log10_rate_of_the_fastest_reaction_per_site_per_second": {"r²SCAN+rVV10": [4.2, 4.2, 4.1], "rev-vdW-DF2": [4.2, 4.2, 4.1], "optB88-vdW": [4.2, 4.2, 4.1], "spread": [0.0, 0.0, 0.0]}, "notes_on_the_results": {"doubts": ["The bound molecule comes within 2.9 Å of its periodic image, so its energy includes that contact.", "The bound molecule has a bond far longer than in the gas (Ru–C, by 111%), so it's only loosely called whole. Its binding, and the barriers that count from it, are those of a molecule that has already opened or partly come apart."]}}, "chlorinated HfO₂": {"cell": "1.31 nm², 120 atoms before the gas, 1×1 k-points and 540 eV", "whole_molecule": {"held_by": "no bond or hydrogen bond, going by distances", "shortest_distances_Å": {"its C to the face's Cl": 3.33}, "bader_charge_of_the_bound_molecule_e": 0.02, "binding_energy_eV": {"r²SCAN+rVV10": -0.53, "rev-vdW-DF2": -0.45, "optB88-vdW": -0.6, "HSE06-D3(BJ)": -0.61, "spread": "0.16 eV (30%)"}, "vibrations": "calculated", "desorption": {"log10_prefactor_per_second_at_250_C": 16.0, "log10_rate_constant_per_second": {"r²SCAN+rVV10": [11.1, 12.1, 12.7], "rev-vdW-DF2": [12.0, 12.8, "at once"], "optB88-vdW": [10.2, 11.3, 12.1], "HSE06-D3(BJ)": [10.0, 11.2, 12.0], "spread": [2.0, 1.6, null]}}}, "reactions": "None was found, of the sorts that are searched."}}, "co_reactant_on_the_clean_surface": {"Ru(0001)": {"cell": "1.01 nm², 64 atoms before the gas, 3×3 k-points and 510 eV", "doubts": ["Some of these results are doubtful; see the notes after them."], "whole_molecule": {"held_by": "2 bonds between its H and the face's Ru", "shortest_distances_Å": {"its H to the face's Ru": 1.7}, "its_most_stretched_bond": "H–H, by 28%", "bader_charge_of_the_bound_molecule_e": -0.07, "binding_energy_eV": {"r²SCAN+rVV10": -0.68, "rev-vdW-DF2": -0.51, "optB88-vdW": -0.43, "spread": "0.25 eV (37%)"}, "vibrations": "calculated", "desorption": {"log10_prefactor_per_second_at_250_C": 14.7, "log10_rate_constant_per_second": {"r²SCAN+rVV10": [7.1, 8.5, 9.5], "rev-vdW-DF2": [9.1, 10.2, 10.9], "optB88-vdW": [10.1, 11.0, 11.6], "spread": [3.0, 2.5, 2.1]}}}, "fastest_reaction_by_r²SCAN+rVV10_at_250_C": {"equation": "H₂ → H* + H*", "doubts": ["Some of these results are doubtful; see the notes after them."], "sort": "scission of its H–H bond", "lengths_at_its_top_Å": {"H–H, parting": 1.17}, "bader_charge_of_the_gas's_atoms_at_its_end_e": -0.56, "barrier_eV": {"r²SCAN+rVV10": 0.02, "rev-vdW-DF2": 0.03, "optB88-vdW": 0.04, "spread": "0.02 eV"}, "top_eV": {"r²SCAN+rVV10": -0.66, "rev-vdW-DF2": -0.48, "optB88-vdW": -0.38, "spread": "0.28 eV (42%)"}, "reaction_energy_eV": {"r²SCAN+rVV10": -1.38, "rev-vdW-DF2": -1.17, "optB88-vdW": -1.04, "spread": "0.34 eV (25%)"}, "vibrations": "calculated", "notes_on_the_results": {"doubts": ["By r²SCAN+rVV10 at 250 °C its H could return within a second, so its rate holds only if that H is carried off."]}}, "log10_rate_of_the_fastest_reaction_per_site_per_second": {"r²SCAN+rVV10": [6.3, 6.2, 6.2], "rev-vdW-DF2": [6.3, 6.2, 6.2], "optB88-vdW": [6.3, 6.2, 6.2], "spread": [0.0, 0.0, 0.0]}, "notes_on_the_results": {"doubts": ["The bound molecule has a bond far longer than in the gas (H–H, by 28%), so it's only loosely called whole."]}}}, "comparison": {"about": "These are calculated steps on ideal slabs, and no forecast of whether or where a film grows, even where the methods agree. A rule that we built on such steps called 22 of 50 published cases of selective deposition rightly (44%), where always saying “no selectivity” gets 25. What follows comes from the same states as the rates above. The precursor's uptake is how often an empty site gains it for at least a second. Where the bound molecule stays that long, every collision is assumed to count, less any that a calculated saddle before that state turns back. Otherwise it's the collisions times the chance of its likeliest reaction that leaves its central atom there. It has a range where a product can fall back or carry that atom off, or where the whole molecule, if it ignored its neighbours, would fill most sites but leaves within a second, as the further step that uses that state up takes a second or no time. Where r²SCAN+rVV10 has a by-product leave within that second, its calculated exit is the further step, and gives no range.", "at_250_C": "By r²SCAN+rVV10, on Ru(0001) the precursor binds by 2.7 eV and stays, and is assumed to be taken up at every collision, which is an upper limit, as any barrier on its way in is left out. On Ru(0001) its bound state already has a bond far longer than in the gas, and so is partly reacted. On chlorinated HfO₂ the precursor soon desorbs, and has no reaction, as far as our few DFT runs show, that leaves its central atom there."}}